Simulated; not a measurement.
{"formula": "Ba5IrBr5", "space_group": "C2/m", "property": "Mössbauer parameters", "of": {"nucleus": "193Ir"}, "method": {"name": "r²SCAN+rVV10", "program": "dft", "known_error": "These runs use the DFT code's usual PAW data, as the ground state did."}, "notes": ["The hyperfine field rests on the calculated magnetic order, leaves out its orbital and dipolar parts, which can be as large, and isn't given as a value. It has hardly been tested at this nucleus, and may be several times off.", "Spin–orbit coupling is left out, which can move the gradients at and beside Ir. In our tests it moved some heavy elements' by next to nothing, and Bi's in Bi₂Se₃ by over half.", "The gradients are those of the magnetic state, whose order, uneven filling of the orbitals or slight distortion can give a site a gradient or an asymmetry that the structure's symmetry forbids.", "The remaining notes are on the crystal's structure and ground state.", "r²SCAN+rVV10 can choose the wrong magnetic order, or give one to a crystal that really has none."], "caution": "The crystal's structure or ground state is in some doubt; see the notes after the results.", "values": {"sites": {"Ir": {"isomer_shift_mm_per_s": 2.89, "quadrupole_splitting_mm_per_s": 6.88, "Vzz_1e21_V_per_m2": 44.4, "asymmetry": 0.18, "Vzz_axis": "towards a neighbouring Ba", "contact_hyperfine_field_T": null}}}, "structure": {"cell": {"a": 15.113, "b": 6.557, "c": 9.282, "beta": 107.27}, "sites": [["Ba", "2a", 0, 0, 0], ["Ba", "4i", 0.3481, 0, 0.6883], ["Ba", "4i", 0.3629, 0, 0.1515], ["Ir", "2b", 0, 0.5, 0], ["Br", "2d", 0, 0.5, 0.5], ["Br", "4i", 0.177, 0, 0.844], ["Br", "4i", 0.1914, 0, 0.3331]], "relaxed_in": "r²SCAN+rVV10", "starting_structure": "a calculated one from the Alexandria database"}, "ground_state": {"method": "r²SCAN+rVV10", "program": "dft", "energy_above_hull_meV_per_atom": 37, "magnetic_order": "antiferromagnetic"}, "notes_on_the_results": {"notes": ["The parameters are for atoms at rest. Velocities are for the γ ray of 73 keV. The splitting has the sign of eQVzz, for the ground level's tabulated quadrupole moment Q of +751 mb (Stone, IAEA, INDC(NDS)-0833, 2021).", "At Ir the calculation gives a contact hyperfine field of size 99.7 T.", "By Löwdin's projections in the DFT code, Ir's d orbitals hold 8.22 electrons, and dxy + dx²−y² − (dxz + dyz)/2 − dz² is +0.06, with z along the axis of Vzz. These counts move charge from anions to cations, so they compare only between sites with like neighbours, and to about 0.03 electron. A positive imbalance makes Vzz more positive, but uneven p orbitals, which aren't counted, often outweigh it.", "The isomer shift is against Ir metal, from the density at the nucleus by a straight line that is fitted to the measured shifts of 7 sites. So few sites make the known error itself unsure, and five of them are complex ions, which we calculated in salts of our own choice.", "The remaining notes are on the crystal's structure and ground state.", "In its magnetic order, a distortion shifts atoms by up to 0.01 Å, which is averaged out in the structure that is given.", "In r²SCAN+rVV10, a gap as narrow as this crystal's is often half the real one, or less."]}, "run_times": {"this_property": ["r²SCAN+rVV10 single point with electric field gradients (22 atoms, 60 k-points, spin-polarised): 43 s on 16 vCPUs (Intel Xeon).", "r²SCAN+rVV10 single point (22 atoms, 60 k-points, spin-polarised): 7.3 min on 16 vCPUs (Intel Xeon).", "Together these used 2.1 vCPU-hours."]}}